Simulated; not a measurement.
{"formula": "Ba3Sn2O7", "space_group": "I4/mmm", "property": "point defect", "of": {"defect": "La on Ba's site", "site": ["Ba", "4e", 0, 0, 0.1853]}, "method": {"name": "r²SCAN supercell at one k-point, searched from several starting structures in PBEsol, relaxed in VASP, given its energies by single points in our DFT code, corrected for its size, and set against HSE06's band edges", "program": "VASP 6.6.1 for the supercells' structures, with our DFT code for their energies, our DFT code for the band edges and the permittivity, and pydefect 0.10.1 for the correction", "known_error": "Twenty donors' levels were 0.15 eV from measured ones on average, but the seven deeper than 0.1 eV were 0.4 off and the worst 1.4; formation energies were 0.5 eV off for Schottky and Frenkel pairs, nearly all in halides, and a like calculation of neutral oxygen vacancies was 0.8 eV off. All those tests but the oxygen vacancies' had VASP's energies for the supercells, and not our DFT code's. The cells weren't relaxed again in our DFT code, which would usually change the energies only slightly."}, "notes": ["Charges from +1 to −1 were calculated, in a supercell of 108 atoms whose images lie 12.4 Å apart. There, at one mean-value k-point, away from Γ, VASP relaxed eleven defect structures with PBEsol, and then, with r²SCAN, the best at each charge that the defect held. A relaxation stops, often at its first step in the second functional, once it is predicted to gain under 4 meV more in the first or 8 meV in the second, and that gain is counted. One that runs out of steps may have up to 50 meV left. The size correction (after Kumagai and Oba) uses a static permittivity of 14.0 to 18.8 by axis. Of two sites it is on the one that is lowest at a charge of +1, by 0.05 eV in PBEsol. Its other charges were started only there, and on another site its levels may differ.", "The remaining notes are on the crystal's structure and ground state.", "The gap in r²SCAN is typically 20 to 30% too narrow, by our tests."], "caution": "Some of these results are doubtful; see the notes after them.", "structure": {"cell": {"a": 4.148, "c": 21.564}, "sites": [["Ba", "2a", 0, 0, 0], ["Ba", "4e", 0, 0, 0.1853], ["Sn", "4e", 0, 0, 0.4038], ["O", "2b", 0, 0, 0.5], ["O", "4e", 0, 0, 0.3084], ["O", "8g", 0, 0.5, 0.0952]], "relaxed_in": "r²SCAN", "starting_structure": "a calculated one from the Open Quantum Materials Database"}, "values": {"host_band_gap_eV": 3.54, "stable_charges": [1, 0], "further_charges_may_be_stable": true, "transition_levels": [{"charges": "+1/0", "above_valence_band_eV": 3.52, "below_conduction_band_eV": 0.02, "kind": "shallow donor"}], "formation_energy_with_fermi_level_at_valence_band_top_eV": {"+1": -2.59, "0": 0.93}, "formation_energy_with_fermi_level_in_mid_gap_eV": -0.82, "growth_for_these_energies": {"favours_the_defect": "most", "chemical_potentials_from_elements_at_0_K_eV": {"La": -4.46, "Ba": -2.83}, "in_equilibrium_with": ["elemental Sn", "solid Ba₄Sn₃O₁₀ (structure by analogy)", "solid La₂O₃ from the Materials Project"]}}, "ground_state": {"method": "r²SCAN", "program": "our DFT code", "energy_above_hull_meV_per_atom": 0, "magnetic_order": "none"}, "notes_on_the_results": {"notes": ["Aligned by the mean electrostatic potential, HSE06's valence-band top lies 0.83 eV below r²SCAN's, and its conduction-band bottom 0.12 eV above r²SCAN's, whose gap is 2.59 eV with the supercell's settings. These values leave out spin–orbit coupling, which hardly changes the ground state's gap. Unless it is said below, a deep level stays put while those edges move, so its depth changes by that edge's shift.", "The formation energies and levels are from single points in our DFT code with r²SCAN, at the same k-point, on the structures that VASP relaxed: the perfect cell's and the defect's at a charge of +1. The elements' energies are our DFT code's too, as the chemical potentials are. The structures, the spins, the orbitals that decide which states count and the band masses are VASP's. So are r²SCAN's own gap and band edges above.", "The level (+1/0) is shallow: no deeper state of its electron was found by a search that began in PBEsol, and a hydrogen-like model with a calculated band mass of 0.37 free-electron masses binds it by roughly 0.017 eV.", "At a charge of +1, it has 9 O at 2.60 to 2.74 Å, where Ba had 9 O at 2.65 to 2.94 Å.", "Where La has a partly filled d or f shell, its levels are less sure, since r²SCAN misplaces such a shell. At a charge of −1 the extra electrons spread widely from each of the search's usual starting structures that settled in PBEsol, whose conduction band lies too low. So four distorted starting structures were relaxed again at a k-point where that band lies 0.77 eV higher. None gave a settled structure with those electrons localised in the gap. A DX centre isn't ruled out.", "O₂ is taken as no richer than at 1000 K and 1 bar, and all else is at 0 K. With the Fermi level less than 2.59 eV above the valence-band top its energy is below zero, so it would form until it had pushed the Fermi level back.", "Only the nearest neighbours are listed, so longer bonds may be left out. HSE06 often makes so wide a gap too narrow, by a few tenths of an eV or, in the widest, by over 2 eV, so levels may lie further from one edge or both than is given, and one just inside the true gap may be missed. The edges' error also passes into the formation energies of charged states, and of those with a shallow or localised carrier."]}, "run_times": {"this_property": ["Our DFT code, r²SCAN single point, 3 runs: from 6 s (12 atoms, 64 k-points) to 35 s (108 atoms, 1 k-point, charged cell) on 4 vCPUs (Intel Xeon), summing to 68 s.", "Our DFT code, HSE06 single point with band energies (12 atoms, 64 k-points, bands at 1 k-point): 16 min on 16 vCPUs (Intel Xeon).", "Our DFT code, r²SCAN single point with band energies (12 atoms, 147 k-points, bands at 4 k-points): 6 s on 4 vCPUs (AMD EPYC).", "Our DFT code, r²SCAN DFPT Γ-point phonons, permittivity and Born charges with their ground state (12 atoms, 100 k-points, further k-points of its own for the field's response): 27 s on 16 vCPUs (AMD EPYC).", "pydefect, finite-size charge corrections, 11 runs: 1 to 3 s each on 4 vCPUs, summing to 25 s.", "Its runs, timed or not, include those on the perfect crystal, and any on an element, but not those behind its hull of competing phases."]}}